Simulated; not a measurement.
{"formula": "Ta6MnRu", "space_group": "I4/mmm", "property": "Mössbauer parameters", "of": {"nucleus": "99Ru"}, "method": {"name": "r²SCAN", "program": "dft", "known_error": "In our tests its isomer shifts missed 11 measured ones by 0.06 mm/s on average, of a range of 1.9."}, "notes": ["The parameters are for atoms at rest. Velocities are for the γ ray of 89.4 keV. The coupling is eQVzz, for the excited level's tabulated quadrupole moment Q of +231 mb (Stone, IAEA, INDC(NDS)-0833, 2021).", "The isomer shift is against Ru metal, from the density at the nucleus by a straight line that is fitted to the measured shifts of 11 sites. Four of those are complex ions, which we calculated in salts of our own choice. We haven't compared this nucleus's calculated couplings with measured ones.", "Spin–orbit coupling is left out, which can move the gradients at and beside Ta. In our tests it moved some heavy elements' by next to nothing, and Bi's in Bi₂Se₃ by over half."], "values": {"sites": {"Ru": {"isomer_shift_mm_per_s": 0.1, "quadrupole_coupling_mm_per_s": -0.31, "Vzz_1e21_V_per_m2": -4.01, "asymmetry": 0, "Vzz_axis": "along c"}}}, "structure": {"cell": {"a": 4.481, "c": 13.142}, "sites": [["Ta", "4e", 0, 0, 0.2492], ["Ta", "8g", 0, 0.5, 0.1179], ["Mn", "2a", 0, 0, 0], ["Ru", "2b", 0, 0, 0.5]], "relaxed_in": "r²SCAN", "starting_structure": "a calculated one from the Alexandria database"}, "ground_state": {"method": "r²SCAN", "program": "dft", "energy_above_hull_meV_per_atom": 43, "magnetic_order": "none"}, "notes_on_the_results": {"notes": ["By Löwdin's projections, Ru's d orbitals hold 7.30 electrons, and dxy + dx²−y² − (dxz + dyz)/2 − dz² is 0.00, with z along the axis of Vzz. These counts move charge from anions to cations, so they compare only between sites with like neighbours, and to about 0.03 electron. A positive imbalance makes Vzz more positive, but uneven p orbitals, which aren't counted, often outweigh it."]}, "run_times": {"this_property": ["r²SCAN single point with electric field gradients (8 atoms, 3,087 k-points): 10 s on 16 vCPUs (AMD EPYC).", "r²SCAN single point with electric field gradients (8 atoms, 1,600 k-points): 28 s on 4 vCPUs (AMD EPYC).", "r²SCAN single point (8 atoms, 800 k-points): 21 s on 4 vCPUs (AMD EPYC).", "Together these used 5.9 vCPU-minutes."]}}